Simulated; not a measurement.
{"title": "Bi dissolved in TiSi₂", "series": ["Bi in silicides, on a metal's site", "Bi in silicides, on a non-metal's site", "Guests in TiSi₂, on the Si site", "Guests in TiSi₂, on the Ti site"], "method": "Plane-wave PAW DFT in our DFT code, in a neutral periodic cell of the ideal crystal, of fixed size, at 0 K, with no zero-point energy or spin–orbit coupling. The learned potential PET-OMat-S 1.0 proposed starting structures, and gives none of the values. r²SCAN relaxed them with quicker settings: a 2×2×2 k-mesh, a smearing of 0.2 eV, coarser grids, larger cores for a host's late metals, and plane waves that fade out around 390 eV. r²SCAN's energies are single points at those structures, on a 6×6×5 mesh (interpolated from a coarser one) with that cutoff at 390 eV and a search for lower electronic and magnetic states, and are extrapolated from a smearing of 0.1 eV to none. PBEsol, RPBE and optB86b-vdW gave single points on the coarse mesh, with spin only where r²SCAN has moments and with those structures stretched to each one's own lattice, and take r²SCAN's correction for the mesh.", "definitions": "A solution energy is that of putting one guest atom in the crystal, and is positive where that costs energy. The guest comes from rhombohedral Bi. A removed host atom goes to a reservoir at either of two limits. Each is where the host meets that pure element (hexagonal close-packed Ti; diamond-cubic Si) or, if that comes first, where the other element's vacancies cost nothing. Each method has its own limits, which are named as in r²SCAN. These are outer bounds, which ignore antisites, the host's other compounds and any that the guest would form. A relaxation volume is by how much the defect would swell the crystal at a fixed shape (which the bulk modulus also assumes), from the cell's pressure. The strain energy is roughly what that swelling would take off the solution energy, and hasn't been taken off. A route's highest saddle includes the making of any vacancy, and so is its activation energy in equilibrium, along its easiest direction. Routes and sites that aren't listed aren't compared, and may be lower.", "known_errors": "These solution energies haven't been checked against measurements. In compounds, activation energies were on average 51% off the measured ones, and 9 of 10 were too high. That misses our mark for the values. In tests, a final mesh 1.6 times as dense moved 9 solution energies by 0.03 eV on average (0.9% of their size, and 0.06 eV at most). Cells of twice the size moved 15 solution energies by 0.05 eV on average (1.4% of their size, and 0.19 eV at most). VASP in our DFT code's place moved 9 solution energies by 0.01 eV on average (0.3% of their size, and 0.03 eV at most).", "host": {"name": "TiSi₂", "structure": "the C54 phase", "space_group": "Fddd (70)", "r²SCAN lattice constants, Å": [4.779, 8.227, 8.523], "r²SCAN bulk modulus, GPa": 151, "supercell": "96 sites, at least 11.85 Å from their images", "formation energy, eV per atom": {"r²SCAN": -0.53, "PBEsol": -0.67, "RPBE": -0.52, "optB86b-vdW": -0.55}, "r²SCAN mean Bader charges, e": {"Ti": 1.25, "Si": -0.62}, "r²SCAN chemical potentials, in eV from the pure elements'": {"Ti-rich": {"Ti": 0.0, "Si": -0.79}, "Si-rich": {"Ti": -1.59, "Si": 0.0}}}, "sites": {"on the Ti site": {"solution energy, eV": {"against pure Ti": {"r²SCAN": 6.34, "PBEsol": 5.93, "RPBE": 5.77, "optB86b-vdW": 5.78}, "Ti-rich": {"r²SCAN": 6.34, "PBEsol": 5.93, "RPBE": 5.77, "optB86b-vdW": 5.78}, "Si-rich": {"r²SCAN": 4.76, "PBEsol": 3.92, "RPBE": 4.22, "optB86b-vdW": 4.12}}, "agreement": "r²SCAN, PBEsol, RPBE and optB86b-vdW put its value against pure Ti from 5.77 to 6.34 eV, a spread of 9% of r²SCAN's value.", "in r²SCAN": {"guest's nearest atoms' distances, Å": {"Si": [2.8, 2.8, 2.8, 2.8, 3.02, 3.02, 3.02, 3.02, 3.06, 3.06], "Ti": [3.21, 3.21, 3.21, 3.21]}, "guest's Bader charge, e": 0.13, "guest's Bader volume, Å³": 21.4, "guest's moment, μB": 0.0, "relaxation volume, Å³": 20.9, "those distances in the perfect crystal, Å": {"Si": [2.55, 2.55, 2.55, 2.55, 2.74, 2.74, 2.74, 2.74, 2.78, 2.78], "Ti": [3.19, 3.19, 3.19, 3.19]}, "guest's distance from the site, Å": 0.0, "largest move of a host atom, Å": 0.3, "strain energy of the fixed cell, eV": 0.15, "atoms around the guest (x y z from it, Å)": "Si -1.26 -0.88 -2.33; Si 1.26 0.88 -2.33; Si -1.26 0.88 2.34; Si 1.26 -0.88 2.34; Si -2.60 1.52 -0.09; Si 2.61 -1.52 -0.09; Si -2.61 -1.52 0.10; Si 2.61 1.52 0.10; Si 0.00 3.06 0.00; Si 0.00 -3.06 0.00; Ti -1.17 2.08 -2.15; Ti 1.17 -2.08 -2.15; Ti 1.17 2.08 2.15; Ti -1.17 -2.08 2.16"}}, "on the Si site": {"solution energy, eV": {"against pure Si": {"r²SCAN": 2.44, "PBEsol": 2.39, "RPBE": 2.42, "optB86b-vdW": 2.26}, "Ti-rich": {"r²SCAN": 1.65, "PBEsol": 1.39, "RPBE": 1.64, "optB86b-vdW": 1.44}, "Si-rich": {"r²SCAN": 2.44, "PBEsol": 2.39, "RPBE": 2.42, "optB86b-vdW": 2.26}}, "agreement": "r²SCAN, PBEsol, RPBE and optB86b-vdW put its value against pure Si from 2.26 to 2.44 eV, a spread of 7% of r²SCAN's value.", "in r²SCAN": {"guest's nearest atoms' distances, Å": {"Ti": [2.65, 2.65, 2.8, 2.8, 2.85], "Si": [2.74, 2.74, 2.84, 2.91, 2.91, 3.22, 3.22, 3.22, 3.22]}, "guest's Bader charge, e": -0.43, "guest's Bader volume, Å³": 21.0, "guest's moment, μB": 0.0, "relaxation volume, Å³": 14.3, "those distances in the perfect crystal, Å": {"Si": [2.52, 2.52, 2.67, 2.79, 2.79, 3.19, 3.19, 3.19, 3.19], "Ti": [2.55, 2.55, 2.74, 2.74, 2.78]}, "guest's distance from the site, Å": 0.0, "largest move of a host atom, Å": 0.24, "strain energy of the fixed cell, eV": 0.07, "atoms around the guest (x y z from it, Å)": "Ti 1.25 -0.76 2.21; Ti -1.25 -0.76 -2.21; Si 1.36 0.70 -2.28; Si -1.36 0.70 2.28; Ti 2.44 1.38 -0.01; Ti -2.44 1.38 0.01; Si 0.00 2.84 0.00; Ti 0.00 -2.85 0.00; Si 2.48 -1.52 0.03; Si -2.49 -1.52 -0.03; Si -1.20 -2.08 2.14; Si 1.20 -2.08 -2.14; Si 1.21 2.07 2.15; Si -1.21 2.07 -2.15"}}}, "compared": {"Ti-rich": {"lowest of these sites": {"r²SCAN": "Si site", "PBEsol": "Si site", "RPBE": "Si site", "optB86b-vdW": "Si site"}, "each route's highest saddle over the guest on its lowest site, eV": {"by Si vacancies": {"r²SCAN": 2.11, "PBEsol": 2.42, "RPBE": 1.98, "optB86b-vdW": 2.12}}}, "Si-rich": {"lowest of these sites": {"r²SCAN": "Si site", "PBEsol": "Si site", "RPBE": "Si site", "optB86b-vdW": "Si site"}, "each route's highest saddle over the guest on its lowest site, eV": {"by Si vacancies": {"r²SCAN": 2.91, "PBEsol": 3.43, "RPBE": 2.75, "optB86b-vdW": 2.95}}}}, "run_times": ["r²SCAN relaxation of the perfect supercell, in our DFT code (96 atoms): 31 s on 16 vCPUs (AMD EPYC).", "r²SCAN single points at the full cutoff, on the fine mesh with a search for lower electronic states, and on the coarse mesh, in our DFT code (96 atoms): 373 s on 16 vCPUs (AMD EPYC).", "single points in PBEsol, RPBE, optB86b-vdW, in our DFT code (96 atoms): 50 s on 8 vCPUs (AMD EPYC).", "relaxations of a reference crystal or molecule in each functional, in our DFT code, 8 runs (2 to 8 atoms): 5 to 85 s each on 8 vCPUs (AMD EPYC, Intel Xeon 6975P-C).", "a search for single sites' forms with the learned potential PET-OMat-S 1.0, which only proposes structures, 2 runs (96 atoms): 31 to 38 s each on 4 vCPUs (Intel Xeon).", "r²SCAN relaxations of one site, in our DFT code, 2 runs (96 atoms): 45 to 49 s each on 8 vCPUs (AMD EPYC 9755).", "r²SCAN single points at the full cutoff, on the fine mesh with a search for lower electronic states, and on the coarse mesh, in our DFT code, 2 runs (96 atoms): 24 to 25 s each on one H100.", "single points in PBEsol, RPBE, optB86b-vdW, in our DFT code, 2 runs (96 atoms): 9 to 10 s each on one H100."]}